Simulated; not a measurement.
{"formula": "KTaO3", "space_group": "Pm-3m", "property": "the electronic and static permittivities, Born charges and optical vibrations at Γ", "method": {"name": "the dielectric response, starting from the crystal as relaxed in r²SCANh", "program": "our DFT code", "run_in": "r²SCANh", "as_run": ["Our DFT code calculated the response to a field and the vibrations at Γ by perturbation theory in r²SCANh, for the relaxed crystal."], "by_quantity": ["birefringence: r²SCANh, of the electrons alone, at long wavelengths; in size", "refractive index: r²SCANh, of the electrons alone, at long wavelengths"], "in_general": "Perturbation theory gives the electronic permittivity and, except in most magnets, the Born charges. Where it can't take the ground state's functional, another stands in. Harmonic vibrations give the ions' part. Against measurements, r²SCAN's electronic permittivity was typically 5% off (HSE06's 2%), at worst 31% high or 66% low, and the top frequency 3%. Across 120 crystals, r²SCAN's static permittivity was typically 4% off below 20, and 21% above. Our DFT code gives the electrons' response and force constants. A repeat uses VASP. Our own scripts take slopes where runs give only forces or Berry phases, impose symmetry and sum rules, find the modes, and apply Gonze and Lee's formulas."}, "notes": ["Our DFT code calculated the response to a field and the vibrations at Γ by perturbation theory in r²SCANh, for the relaxed crystal."], "caution": "Some of these results are doubtful; see the notes after them.", "structure": {"cell": {"a": 3.981}, "sites": [["K", "1a", 0, 0, 0], ["Ta", "1b", 0.5, 0.5, 0.5], ["O", "3c", 0, 0.5, 0.5]], "relaxed_in": "r²SCANh", "starting_structure": "a measured one from the Crystallography Open Database"}, "values": {"electronic_permittivity": 4.61, "static_permittivity": null, "refractive_index": 2.147, "birefringence": 0, "lowest_optical_vibration_at_Γ_in_cm⁻¹": -38, "highest_vibration_at_Γ_without_the_longitudinal_shift_in_cm⁻¹": 536, "highest_vibration_at_Γ_with_the_longitudinal_shift_in_cm⁻¹": 812}, "notes_on_the_results": {"notes": ["Electronic permittivity ε∞, with the ions held: 4.61. Well below the gap and above the vibrations, the mean gives a refractive index of 2.147.", "Born charges in e, as means over directions: K +1.13, Ta +8.44, O −3.19 (principal values −6.29, −1.64 and −1.64).", "The static permittivity is too unsure to count as a result. A polar vibration, at 38i cm⁻¹, is too near zero to tell whether the crystal would distort, since for such a vibration a real frequency under 51 cm⁻¹ can't be told from an imaginary one. From the electrons and the real vibrations alone, the static permittivity would be 11.8.", "Optical vibrations at Γ, without the longitudinal shift, in cm⁻¹: 38i* (×3), 194* (×3), 275 (×3), 536* (×3). Those marked * are infrared-active. The lowest one's kinetic energy is 70% O and 27% Ta, and the highest one's 100% O. With the field that a long polar wave brings, the highest frequency in any direction is 812 cm⁻¹, and that vibration's kinetic energy is 92% O."], "on_the_method": {"caveats": ["The static permittivity is too unsure to count as a result. A polar vibration, at 38i cm⁻¹, is too near zero to tell whether the crystal would distort, since for such a vibration a real frequency under 51 cm⁻¹ can't be told from an imaginary one."]}}, "run_times": {"this_calculation": ["Our DFT code, r²SCANh DFPT Γ-point phonons with their ground state (5 atoms, 128 k-points): 61 s on 16 vCPUs (AMD EPYC).", "Our DFT code, r²SCANh single point (5 atoms, 54 k-points): 3 s on 16 vCPUs (AMD EPYC).", "Our DFT code, r²SCANh DFPT permittivity and Born charges with their ground state, 2 runs (5 atoms): 15 s (54 k-points) and 34 s (128 k-points) on 16 vCPUs (Intel Xeon).", "Together these used 30 vCPU-minutes."]}}